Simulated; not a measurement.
{"formula": "Ba5Cu", "space_group": "Cm", "property": "relaxed structure and formation energy", "method": {"name": "r²SCAN", "program": "dft", "known_error": "On alloys and other crystals with few anions or none in our tests, it missed measured formation enthalpies by 0.05 eV per atom and volumes by 1.5% on average. Its competing phases and elements may have used any of our builds. Put on one zero, their energies agreed within 0.13 meV per atom in nine of ten, but about one magnetic run in fifty ended in another state."}, "notes": ["The hull is built from a list of measured and predicted phases of these elements, in the same method. Most of those were relaxed by a learned potential and then loosely by DFT, which in a few left the potential's cell as it was.", "In our tests the cohesive energies of 22 transition metals missed by 0.4 eV per atom on average, and a compound carries its elements' errors in proportion.", "The states at the Fermi level are averaged over about 0.1 eV.", "A label such as Ba1 counts that element's sites, in the structure's order.", "The formation energy is relative to bcc Ba and fcc Cu.", "Our list of phases has no other structure of this formula, so none was compared.", "r²SCAN can give a metal moments that are too large, or that the real one lacks, and can choose the wrong order."], "caution": "Some of these results are doubtful; see the notes after them.", "values": {"formation_energy_eV_per_atom": 0.04, "energy_above_hull_meV_per_atom": 53, "cohesive_energy_eV_per_atom": 2.31, "band_gap_eV": 0.0, "states_at_fermi_level_per_eV_per_atom": 0.57, "unenhanced_sommerfeld_coefficient_mJ_per_K2_per_mol_of_atoms": 1.34, "density_g_per_cm3": 3.68, "volume_Å3_per_atom": 56.43, "magnetic_order": "ferromagnetic", "kind_of_order_is_decided_in_this_method": false, "net_moment_μB_per_formula_unit": 0.82, "dimensions_of_bonding": 3, "is_polar": true, "nearest_neighbours_Å": {"Ba–Cu": 3.25, "Ba–Ba": 4.24}, "neighbours": {"Ba1": "11 Ba at 4.24 to 4.78 Å", "Ba2": "2 Cu at 3.27 Å (81° apart) and 11 Ba at 4.24 to 4.81 Å", "Ba3": "2 Cu at 3.29 Å (80° apart) and 11 Ba at 4.24 to 4.86 Å", "Ba4": "2 Cu at 3.25 Å (81° apart) and 11 Ba at 4.24 to 4.73 Å", "Ba5": "12 Ba at 4.24 to 4.86 Å and 1 Cu at 4.70 Å", "Cu": "6 Ba (2 at 3.25, 2 at 3.27 and 2 at 3.29 Å) [trigonal prism]"}, "lowest_mixture_of_other_formulas": [{"formula": "Ba", "share_of_atoms": 0.667}, {"formula": "BaCu", "space_group": "P6_3/mmc", "share_of_atoms": 0.333, "formation_energy_eV_per_atom": -0.039, "structure_is_from": "the Materials Project"}], "energy_above_that_mixture_meV_per_atom": 53}, "structure": {"cell": {"a": 14.946, "b": 4.235, "c": 11.196, "beta": 107.16}, "sites": [["Ba", "2a", 0, 0, 0], ["Ba", "2a", 0.0947, 0, 0.4099], ["Ba", "2a", 0.3, 0, 0.2067], ["Ba", "2a", 0.3924, 0, 0.6054], ["Ba", "2a", 0.6994, 0, 0.798], ["Cu", "2a", 0.7612, 0, 0.4105]], "relaxed_in": "r²SCAN", "before_relaxation": {"source": "a calculated one from the Alexandria database", "space_group": "Cm", "cell": {"a": 14.804, "b": 4.377, "c": 10.31, "beta": 102.94}, "sites": [["Ba", "2a", 0, 0, 0], ["Ba", "2a", 0.0827, 0, 0.4188], ["Ba", "2a", 0.2969, 0, 0.2131], ["Ba", "2a", 0.3929, 0, 0.6213], ["Ba", "2a", 0.7, 0, 0.797], ["Cu", "2a", 0.7519, 0, 0.4512]]}}, "notes_on_the_results": {"notes": ["DFT reaches this structure both by itself and after a learned potential has taken the relaxation's first steps. No distortion of lower symmetry was looked for, except any that an order of spins or orbitals brings, so the crystal may be unstable against one.", "The crystal's relaxation moved far from the starting structure.", "The magnetic order is undecided, since no order with opposed spins was tried."]}, "run_times": {"relaxation_and_ground_state": ["The learned potential PET-MAD, first guess at the structure, which DFT may not use (6 atoms): 9 s on 4 vCPUs (AMD EPYC).", "r²SCAN single point, 5 runs (6 atoms): from 16 s (120 k-points, light settings) to 65 s (120 k-points, spin-polarised, light settings) on 4 vCPUs (AMD EPYC), summing to 4.1 min.", "r²SCAN relaxation, 8 runs (6 atoms): from 10 s (120 k-points, 2 steps) to 2.3 min (120 k-points, spin-polarised, 9 steps) on 16 vCPUs (AMD EPYC), summing to 7.4 min.", "r²SCAN single point with band energies (6 atoms, 288 k-points, bands at 238 k-points, spin-polarised): 84 s on 16 vCPUs (AMD EPYC).", "Together these used 2.6 vCPU-hours."]}}